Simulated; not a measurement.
{"defect": "a vacancy of O", "passivant": "F", "place": "0.7 Å into the amorphous InGaZnO₄ from interface 2, amorphous InGaZnO₄ over amorphous Al₂O₃", "stack": "amorphous Al₂O₃ on amorphous InGaZnO₄", "series": ["the passivants of one O vacancy (at O135, a vacancy of O) in a stack of amorphous Al₂O₃ on amorphous InGaZnO₄, by the passivant", "F at the O vacancy of amorphous InGaZnO₄ in a stack of amorphous Al₂O₃ on amorphous InGaZnO₄, by its depth at interface 2, amorphous InGaZnO₄ over amorphous Al₂O₃", "F, at the vacancy that O135 leaves in a stack of amorphous Al₂O₃ on amorphous InGa₃Zn₂O₈, and in stacks made from the same glass, by the channel's share of In among In and Ga"], "model": "The clean cell has 270 atoms and is 11.0 × 11.0 Å in the plane. It repeats 14 Å of amorphous InGaZnO₄ and 11 Å of amorphous Al₂O₃, with no vacuum. The periodic stack has 14 Å of amorphous InGaZnO₄ and 11 Å of amorphous Al₂O₃, with two abrupt interfaces and no hydrogen. Both glasses were melted and quenched together, with walls to keep their cations from mixing, on the learned potential NEP89, and then annealed on the learned potential PET-MAD, while a restraint kept the layers from polarising along the normal. This one was chosen from 8 that r²SCAN relaxed, by their energies, gaps, built-in fields and odd coordinations. r²SCAN aged it by keeping whichever of 630 local disturbances lowered it, and relaxed its atoms and its period at a fixed area. The disorder of so small a cell leaves a built-in field of about 0.4 V/nm in the amorphous InGaZnO₄, in r²SCAN. It is one model of many possible local structures.", "method": "Plane-wave PAW DFT in our DFT code, with waves that fade out about a cutoff of 510 eV and end at 561, the one k-point (¼, ¼, ¼) and 0.01 eV of Gaussian smearing. The meta-GGA r²SCAN and the screened hybrid HSE06 each relaxed all the atoms, at a fixed lattice. The learned potential PET-MAD, which knows no charge, relaxed 50 starts of the bare defect and 44 with the passivant, and proposed their forms. Rough neutral single points, and then the relaxed states' orbitals, suggested which charges could be stable with the Fermi level between about -0.1 and 4.2 eV on HSE06's scale below. No charge past ±4 was tried, nor past ±2 in a cell that differs from the clean one only by an O atom or an added H. r²SCAN relaxed the likeliest forms, and any that were built by rule, with the charge +2, +1 or 0 when bare and +1 or 0 with the passivant. In each charge that the bare defect or the passivated one held, it also relaxed any new form among the lowest two that another learned potential found from those forms and 32 or more distortions. For the bare and the passivated defect that search had two rounds, whose starts and forms are counted together, repeats included. The second had more and other distortions, and handed up to twice as many forms to r²SCAN. In the end, in the model of the images, one Gaussian and its dipole were replaced, unless that gave a lower energy, by three Gaussian charges of either sign, at the defect's centre and 4 Å above and below it, which add up to its own and are fitted to the far atoms' potential. The forms were then ranked again. HSE06 relaxed the lowest of them, and further starts. Each charge's lowest state was then solved again with a free spin and a search for lower electronic states. A charge counts only if it stays at the defect, and its periodic images are removed by this study's own solution of Komsa and Pasquarello's model for layered dielectrics. The single points are only of the charges that HSE06 holds. So small a cell can't show a shallow level. A layer's band edges are calculated apart, in the same functional on a k-mesh, and lined up by the potential at its inner atoms. They are the bulk material's, and lack a thin layer's confinement, though a monolayer's are those of the lone sheet. A crystal's have r²SCAN's shift from spin–orbit coupling, which nothing else has, and a glass's lie in the tails of its bands. No energy has vibrations or temperature.", "known_errors": "Against 10 measured activation energies of H₂'s reaction with dangling bonds and of the H's loss, with zero-point terms, HSE06 was 0.35 eV off on average (16% of their size). That missed our marks, but beat predicting no change between like cases. The others' mean misses were: HISS 0.36 eV (17%), r²SCAN 0.39 eV (18%). At the Si and Ge of a channel, its barriers counted from H₂ in the gas were on average 0.33 eV too low (21%), and its energies to free an H atom 0.48 eV too high (18%). Some of the measured barriers count from H₂ dissolved in the oxide, which could move that first error by 0.1 eV (6%) either way. Those are all in Si, SiGe, SiC or SiO₂, and no other material's, passivant's or step's energy was checked. r²SCAN's anharmonic X–H stretches were on average 2.6% from 12 measured ones, some of them on free surfaces. That failed our check, as it did no better between like cases than predicting no change. Against 10 measured levels of dangling bonds at Si and SiC under SiO₂, HSE06 was 0.58 eV off on average (28% of the gap). That failed our check, as it did no better between like cases than predicting no change. On Si its +1/0 levels were on average 0.31 eV too low (28%), and its 0/−1 levels 0.13 eV too high (12%). On SiC those of a C adatom over a second-layer C, which may not be the measured centre, were 2.01 eV too high (62%). Against 46 measured levels of main-group defects in bulk crystals, placed in the middle of such stacks' channels, HSE06 gave a value for 43, and was 0.13 eV off on average (7% of the gap). That missed our marks, but beat predicting no change between like cases. Against 24 measured levels of transition metals placed likewise, HSE06 was 0.18 eV off on average (13% of the gap). That passed our check. Against 9 measured levels in insulators, which are less surely assigned, HSE06 gave a value for 7, and was 0.54 eV off on average (8% of the insulator's calculated gap), mostly too low. That missed our marks, but beat predicting no change between like cases. Against 36 measured valence offsets at insulators, HSE06 was 0.73 eV off on average (36% of their size), mostly too low. That missed our marks, but beat predicting no change between like cases. HSE06's isotropic hyperfine couplings were a median of 22% from 9 measured ones. That missed our marks, but beat predicting no change between like cases. This stack's HSE06 barrier for holes from amorphous InGaZnO₄ into amorphous Al₂O₃, as a mean over its interfaces, is 1.21 eV (127%) under one laboratory's measurement, and has the opposite sign, so which side's band edge is the higher is probably wrong here. A 4×4 k-mesh moved r²SCAN's formation energies of seven defects by up to 0.03 eV (about 1%) in a stack on Si that is 12 Å wide, and a Si vacancy's by 0.18 eV (about 5%) in one of 11 Å. The search for forms had one round unless the method says two, and it can miss a lower one, above all in a glass. After one round, a harder search put some charge over 0.1 eV lower in r²SCAN in 18 of 70 random defects, by 0.55 eV on average (19% of those formation energies) and up to 1.3. After two, a third round did so in 8 of 50 others, by 0.47 eV on average (23% of those formation energies) and up to 1.0. A state with fewer than two unpaired electrons had our DFT code's light search for lower electronic states, and its standard one lowered none of 180 such states. In 139 defects, VASP's r²SCAN levels on the same structures differed by 0.02 eV on average (0.8% of the first layer's HSE06 gap). In 73 cases drawn at random, a wider search from another seed found a passivated form over 0.1 eV lower in r²SCAN for 21, by up to 3.44 eV (74% of its binding energy). In 69 cases, VASP's r²SCAN binding energy on the same structures differed by 0.03 eV on average (0.5%).", "notes": ["The lone interstitial: In HSE06's charge −1 it brings the new bonds Ga6–O258, In21–O75, In23–O237, In30–O237, In33–F271, In36–F271, Zn41–O237, Zn54–O75, Zn56–O224, Zn56–F271 and O82–Al176. Charge +1 is lower in part of the gap, with holes in a new bond between two of the stack's anions beside the F. At the valence edge only the ion is used, since such a glass can trap holes in that way by itself. In HSE06's charge −1 the stack has rebonded well beyond the defect, and an atom over 5 Å away has moved by over 1 Å. Its energy and levels include that rearrangement.", "In HSE06 the valence band of amorphous Al₂O₃ reaches into the gap of amorphous InGaZnO₄, to 0.12 eV, so a level or a Fermi level under that lies in that band.", "Bare: No vacancy was annealed. An ionic glass can close up around an ionised one, so charge +2 may reach lower forms, which would raise its levels. In two bulk cells of amorphous IGZO, anneals gained 0.5 to 0.9 eV, though much of that may have been the glass's own ageing.", "Bare: A level within about 1 eV of an edge of amorphous InGaZnO₄ may be that of a carrier which the glass traps by itself, beside the defect.", "Bare: At a level outside the gap of amorphous InGaZnO₄, one of the two charges would in time give its carrier to those bands. It stays at the defect here, since this thin cell's gap is wider or its own atoms hold it.", "With the passivant: Other charges were tried only in r²SCAN, which gave none that HSE06 took up. This cell can't show a shallow level."], "conventions": "Edges, levels and orbitals count from each functional's own valence edge of amorphous InGaZnO₄, where that layer comes nearest to the bare defect, though a lone interstitial inside that layer counts from the edge at its own place. A built-in field makes that edge vary with depth, which moves any energy that changes the charge. A binding energy is what it takes to remove the passivant, and a reaction energy is negative where passivation gives energy off. An energy at an edge or at mid-gap has the Fermi level there in amorphous InGaZnO₄, and each defect in its lowest held charge. Atoms keep their numbers in the clean stack, added ones follow those, and z runs across the layers. Each near atom is at its periodic image nearest the defect, so a bond may cross the cell's edge. An IAO charge is an atom's charge in our DFT code's intrinsic atomic orbitals.", "band_edges_eV": {"HSE06": {"amorphous InGaZnO₄": {"valence": 0.0, "conduction": 2.62}, "amorphous Al₂O₃": {"valence": 0.12, "conduction": 5.56}}, "HISS": {"amorphous InGaZnO₄": {"valence": 0.0, "conduction": 3.55}, "amorphous Al₂O₃": {"valence": 0.06, "conduction": 6.56}}, "TASK": {"amorphous InGaZnO₄": {"valence": 0.0, "conduction": 2.47}, "amorphous Al₂O₃": {"valence": 0.02, "conduction": 6.14}}, "r²SCAN": {"amorphous InGaZnO₄": {"valence": 0.0, "conduction": 1.51}, "amorphous Al₂O₃": {"valence": 0.09, "conduction": 4.47}}}, "binding_energy_eV": {"against a free F atom": {"with both in charge +1": {"HSE06": 7.37, "HISS": 7.64, "r²SCAN": 7.68}, "at the valence edge": {"HSE06": 3.41, "HISS": 3.01, "r²SCAN": 4.71}, "at mid-gap": {"HSE06": 4.72, "HISS": 4.78, "r²SCAN": 5.47}, "at the conduction edge": {"HSE06": 6.03, "HISS": 6.37, "r²SCAN": 6.22}}, "against interstitial F, as found at one place 6.3 Å into the amorphous InGaZnO₄": {"at mid-gap, with that in its lowest charge, which in HSE06 is +1": {"HSE06": 2.4}}}, "reaction_energy_at_mid-gap_eV": {"exchanging atoms with F₂ molecules": {"HSE06": -3.95, "HISS": -4.13, "r²SCAN": -4.61}, "from HF, giving off 1/2 H₂": {"HSE06": -1.04, "HISS": -1.09, "r²SCAN": -1.8}}, "effect on the gap of amorphous InGaZnO₄": {"bare, it has the charge +2 across the gap, as a fixed charge or an ionised donor; with the passivant, it has the charge +1 across the gap, as a fixed charge or an ionised donor": ["HSE06", "r²SCAN"], "bare, it has a deep level in the gap; with the passivant, it has the charge +1 across the gap, as a fixed charge or an ionised donor": ["HISS"]}, "lowest_held_charges_as_the_Fermi_level_rises_through_that_gap": {"bare": {"HSE06": ["+2"], "HISS": ["+2", "0"], "TASK": ["+2", "0"], "r²SCAN": ["+2"]}, "passivated": {"HSE06": ["+1"], "HISS": ["+1"], "r²SCAN": ["+1"]}}, "charge_transition_levels_eV": {"bare": {"+2/+1, which are never the lowest together in HSE06": {"HSE06": 3.96, "HISS": 4.63, "TASK": 3.14, "r²SCAN": 2.97}, "+2/0": {"HSE06": 2.85, "HISS": 3.46, "TASK": 2.05, "r²SCAN": 1.94}, "+1/0, which are never the lowest together in HSE06": {"HSE06": 1.74, "HISS": 2.29, "TASK": 0.96, "r²SCAN": 0.9}}, "passivated": "No deep level was found."}, "agreement_of_the_functionals": {"spread_of_the_binding_energy_at_mid-gap": "0.75 eV, or 16% of HSE06's binding energy", "all_give_the_reaction_with_the_elements_one_sign": true, "all_give_one_effect_on_the_gap": false}, "bare_at_mid-gap_in_HSE06": [{"charge": "+2", "net_spin_moment_mu_B": 0, "atoms": [{"atom": "Al181", "bonds_angstrom": {"O194": 1.729, "O114": 1.736, "O208": 1.744, "O73": 1.85}, "bond_angles_degrees": [85.5, 87.1, 103.1, 108.4, 136.6, 142.8], "iao_charge": 1.33, "iao_charge_in_the_clean_stack": 1.31}, {"atom": "Ga5", "bonds_angstrom": {"O257": 1.83, "O121": 1.868, "O96": 1.88, "O89": 1.9}, "bond_angles_degrees": [81.0, 106.0, 108.9, 111.0, 120.8, 123.3], "iao_charge": 1.09, "iao_charge_in_the_clean_stack": 1.09}, {"atom": "In32", "bonds_angstrom": {"O80": 2.076, "O257": 2.113, "O256": 2.123, "O209": 2.146, "O109": 2.238}, "iao_charge": 1.23, "iao_charge_in_the_clean_stack": 1.24}, {"atom": "In22", "bonds_angstrom": {"O203": 2.061, "O231": 2.065, "O131": 2.115, "O64": 2.153, "O77": 2.259}, "iao_charge": 1.25, "iao_charge_in_the_clean_stack": 1.23}, {"atom": "O65", "bonds_angstrom": {"Ga19": 1.808, "Zn46": 1.875, "In35": 2.196}, "bond_angles_degrees": [109.2, 122.8, 126.5], "iao_charge": -1.0, "iao_charge_in_the_clean_stack": -0.95}, {"atom": "In37", "bonds_angstrom": {"O203": 2.066, "O261": 2.104, "O242": 2.121, "O68": 2.204, "O218": 2.432}, "iao_charge": 1.2, "iao_charge_in_the_clean_stack": 1.18}, {"atom": "O100", "bonds_angstrom": {"Ga15": 1.809, "Zn57": 2.037, "Zn45": 2.039}, "bond_angles_degrees": [99.0, 100.7, 140.5], "iao_charge": -1.06, "iao_charge_in_the_clean_stack": -1.0}, {"atom": "In39", "bonds_angstrom": {"O102": 2.064, "O70": 2.1, "O218": 2.105, "O261": 2.211, "O117": 2.224}, "iao_charge": 1.24, "iao_charge_in_the_clean_stack": 1.25}], "distances_across_the_defect_angstrom": {"Ga5–In32": 3.46, "Al181–In32": 3.91, "Al181–Ga5": 4.0}, "new_bonds_angstrom": {"In21–O72": 2.37, "In37–O218": 2.43, "In39–O117": 2.22, "O73–Al181": 1.85, "O86–Al185": 2.05, "Al187–O249": 2.13}, "broken_bonds_angstrom": {"In22–O65": 3.17, "In37–O100": 2.92, "In39–O72": 3.25, "Zn46–O92": 3.0}, "largest_move_of_a_host_atom_angstrom": {"within 5 Å": 0.95, "beyond": 0.69}, "included_correction_for_periodic_images_eV": 0.51}], "passivated_in_HSE06": [{"charge": "+1", "net_spin_moment_mu_B": 0, "atoms": [{"atom": "F271", "bonds_angstrom": {"Al181": 1.724, "In32": 2.404}, "bond_angles_degrees": [122.9], "iao_charge": -0.51}, {"atom": "In22", "bonds_angstrom": {"O231": 2.062, "O203": 2.072, "O131": 2.137, "O64": 2.165, "O77": 2.213}, "iao_charge": 1.25, "iao_charge_in_the_clean_stack": 1.23}, {"atom": "O65", "bonds_angstrom": {"Ga19": 1.807, "Zn46": 1.977, "In35": 2.258}, "bond_angles_degrees": [98.6, 120.0, 140.6], "iao_charge": -0.98, "iao_charge_in_the_clean_stack": -0.95}, {"atom": "In37", "bonds_angstrom": {"O203": 2.061, "O261": 2.11, "O242": 2.117, "O68": 2.207, "O218": 2.463}, "iao_charge": 1.2, "iao_charge_in_the_clean_stack": 1.18}, {"atom": "O100", "bonds_angstrom": {"Ga15": 1.812, "Zn57": 2.024, "Zn45": 2.046}, "bond_angles_degrees": [99.4, 101.9, 139.2], "iao_charge": -1.06, "iao_charge_in_the_clean_stack": -1.0}, {"atom": "In39", "bonds_angstrom": {"O102": 2.063, "O70": 2.098, "O218": 2.099, "O261": 2.207, "O117": 2.232}, "iao_charge": 1.24, "iao_charge_in_the_clean_stack": 1.25}, {"atom": "O72", "bonds_angstrom": {"Ga1": 1.844, "Ga2": 1.883, "In21": 2.377}, "bond_angles_degrees": [111.3, 115.4, 116.8], "iao_charge": -0.8, "iao_charge_in_the_clean_stack": -0.8}], "new_bonds_angstrom": {"In21–O72": 2.38, "In32–F271": 2.4, "In37–O218": 2.46, "In39–O117": 2.23, "Al181–F271": 1.72}, "broken_bonds_angstrom": {"In22–O65": 3.1, "In37–O100": 2.88, "In39–O72": 3.24}, "largest_move_of_a_host_atom_angstrom": {"within 5 Å": 0.32, "beyond": 0.67}, "included_correction_for_periodic_images_eV": 0.12, "near_atoms_angstrom": {"F271": [0.0, 0.0, 0.0], "Al181": [0.77, 0.83, -1.3], "In32": [-2.37, 0.06, 0.37], "Ga5": [-0.17, -2.46, 0.4], "O256": [-1.46, 0.21, 2.3], "O73": [-0.74, -0.92, -2.49], "O114": [1.79, 2.04, -0.57], "O208": [-0.47, 1.71, -2.17], "O194": [1.78, -0.31, -2.16], "O257": [-1.94, -2.01, 0.4], "O121": [0.54, -1.95, 2.06], "O89": [0.88, -2.83, -1.19], "Al160": [0.76, -1.71, -2.6], "Al166": [-1.7, 0.48, -2.72], "O209": [-3.02, 0.61, -1.59], "O109": [-2.52, 2.27, 0.82], "In34": [0.25, -0.1, 3.57], "In35": [-1.47, 2.41, 2.66], "Zn46": [1.02, 3.75, -0.15], "O65": [-0.26, 3.79, 1.36], "O231": [0.32, 1.96, 3.58], "O77": [3.01, 3.0, 1.87], "In22": [1.79, 3.41, 3.66], "Ga19": [-0.05, -5.48, 1.84], "Zn45": [2.98, -4.68, 2.77], "O131": [1.32, 5.41, 3.05], "Ga15": [4.58, 3.81, 2.39], "O203": [3.08, 2.66, 5.1], "In21": [2.93, 0.73, 5.94], "O64": [0.82, 4.41, 5.33], "O100": [4.25, 5.01, 3.7], "O68": [-4.85, 3.18, 6.01], "In37": [4.1, 3.92, 6.36], "Zn57": [5.26, -4.7, 4.89], "Ga1": [-4.91, 1.68, 7.11], "O72": [4.36, 1.42, 7.71], "O242": [3.89, -4.97, 6.38], "O261": [2.55, 3.9, 7.79], "Ga2": [4.15, 0.49, 9.33], "O218": [5.06, 4.51, 8.56], "In39": [3.51, 3.77, 9.77], "O102": [3.9, 1.9, 10.54], "O70": [2.09, 5.3, 9.96], "O117": [4.24, 4.56, 11.72]}}], "higher_forms_with_the_passivant": {"charge +1": {"r²SCAN": [{"eV_higher": 0.38, "net_spin_moment_mu_B": 0, "new_bonds_angstrom": {"Ga5–O93": 1.9, "In32–F271": 2.25, "In39–O117": 2.38, "O73–Al181": 2.08, "O86–Al185": 2.16, "Al181–F271": 1.75, "Al187–O249": 1.93}, "broken_bonds_angstrom": {"In26–O93": 3.48, "In39–O72": 3.06, "O97–Al187": 2.64}}, {"eV_higher": 1.1, "net_spin_moment_mu_B": 0, "new_bonds_angstrom": {"In32–F271": 2.28, "In39–O117": 2.23, "Zn46–O77": 2.14, "Zn46–O128": 1.94, "Zn46–O131": 2.23, "O65–Al181": 1.94, "O86–Al185": 2.11, "O136–Al181": 1.97, "Al181–F271": 1.77, "Al187–O249": 1.93}, "broken_bonds_angstrom": {"Ga17–O131": 3.01, "In22–O65": 3.23, "In25–O117": 2.57, "In37–O100": 2.55, "In39–O72": 3.16, "Zn46–O65": 2.95, "Zn46–O136": 3.44, "Zn50–O243": 2.61, "O97–Al187": 2.51, "Al181–O194": 3.71}}]}}, "charges_tried_and_not_held_with_the_passivant": {"r²SCAN": {"0": "an electron lay in the stack's own empty states, wholly or in part"}}, "run_times": ["r²SCAN relaxation in our DFT code, 53 runs (269 to 271 atoms): 71 to 587 s each on 16 vCPUs (AMD EPYC, Intel Xeon).", "search of the defect's forms with the learned potential PET-MAD, 6 runs (269 to 271 atoms): 182 to 718 s each on 16 vCPUs (AMD EPYC, Intel Xeon).", "r²SCAN single point with a search for lower states in our DFT code, 9 runs (269 to 271 atoms): 125 to 483 s each on 16 vCPUs (AMD EPYC).", "r²SCAN rough single points on the proposed forms in our DFT code, 14 runs (269 to 271 atoms): 23 to 211 s each on 16 vCPUs (AMD EPYC, Intel Xeon).", "relaxations with a learned potential, and not DFT, 12 runs (269 to 271 atoms): 5 to 20 s each on one shared H100.", "HSE06 relaxation in our DFT code, 4 runs (270 to 271 atoms): 19 to 38 s each on one H200.", "HSE06 single point with a search for lower states in our DFT code, 8 runs (269 to 271 atoms): 34 to 66 s each on one H200.", "HSE06 relaxation in our DFT code, 4 runs (269 to 271 atoms): 346 to 524 s each on 16 vCPUs (AMD EPYC).", "HSE06 relaxation in our DFT code (269 atoms): 465 s on 32 vCPUs (AMD EPYC).", "HISS single point with a search for lower states in our DFT code, 3 runs (269 atoms): 60 to 74 s each on one H200.", "HISS single point with a search for lower states in our DFT code, 2 runs (270 atoms): 59 to 63 s each on one H100.", "TASK single point with a search for lower states in our DFT code, 4 runs (269 to 270 atoms): 129 to 169 s each on 16 vCPUs (AMD EPYC).", "HSE06 relaxation in our DFT code, 3 runs (271 atoms): 21 to 40 s each on one H100."]}